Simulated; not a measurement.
{"series": "Core levels after adsorption of compounds of Hf on bare anatase TiO₂(101)", "what_changes": "the ligands", "about": "These values are gathered from the members' own records, and the series may have further members that aren't given here. A pair of members is compared in the methods that have both. The methods disagree on it if two put it in opposite orders, each by more than any stated margin, and it's otherwise too close to tell if one is within that margin. Signs are counted likewise. A percentage is null where the mean size is within the margin. Agreement between methods doesn't show that they're right.", "quantities": [{"quantity": "Hf 4f7/2 binding energy from the clean face's vacuum level, in eV", "methods_and_checks": ["Plane-wave PAW DFT in VASP 6.6.1, as the difference of total energies with and without a core hole, corrected on a surface for the hole's periodic images. Each functional takes the same structure, which r²SCAN+rVV10 in our DFT code relaxed, mostly from a learned potential's proposal. Each element's binding energies are tied to one measured line, so the functionals' agreement on their size shows little, and it's their changes between members that test them. The runs have a frozen core, and on our test molecules r²SCAN's 2p shifts of Al, Si, P and S were on average 6 to 7% larger than all-electron PySCF's, by up to 0.6 eV, and some metals' were off by as large a share or more. A small shift whose initial- and final-state parts nearly cancel can be off by a larger one. A member with unlike atoms of an element gives the sort that its note names. Unless the quantity names an element, that atom can be of another element from one member to the next, as the one that binds comes first. Outside metals each face has its own zero, its vacuum level, so a change of binding energy between faces includes that of their potentials, and spectra wouldn't show it as it stands. Members can differ in their site and coverage, and their own records have the known errors."], "members": [{"member": "HfCl4", "note": "4f7/2 of Hf in HfCl4, bonded to 4 Cl, and to 3 O of the surface; its sort is unchecked against measurements", "r²SCAN": 22.44, "HSE06": 22.48, "PBEsol": 22.02}, {"member": "HfI4", "note": "4f7/2 of Hf in HfI4, bonded to 4 I, and to 2 O of the surface; its sort is unchecked against measurements", "r²SCAN": 22.03, "HSE06": 22.05, "PBEsol": 21.68}], "agreement": {"margin": 0.1, "all methods": {"on_each_member's_sign": {"agree": 2, "disagree": 0}, "on_each_pair's_order": {"agree": 1, "disagree": 0}}, "HSE06 against r²SCAN": {"on_each_member's_sign": {"agree": 2, "disagree": 0}, "on_each_pair's_order": {"agree": 1, "disagree": 0}, "mean_difference": 0.03, "mean_absolute_difference_as_percent_of_the_mean_size": 0.1, "mean_absolute_difference_in_changes_between_members_as_percent_of_their_mean_size": 4.9}, "PBEsol against r²SCAN": {"on_each_member's_sign": {"agree": 2, "disagree": 0}, "on_each_pair's_order": {"agree": 1, "disagree": 0}, "mean_difference": -0.385, "mean_absolute_difference_as_percent_of_the_mean_size": 1.7, "mean_absolute_difference_in_changes_between_members_as_percent_of_their_mean_size": 17.1}}}, {"quantity": "shift of the named atom's line from the free molecule's, in eV", "methods_and_checks": ["Plane-wave PAW DFT in VASP 6.6.1, as the difference of total energies with and without a core hole, corrected on a surface for the hole's periodic images. Each functional takes the same structure, which r²SCAN+rVV10 in our DFT code relaxed, mostly from a learned potential's proposal. Each element's binding energies are tied to one measured line, so the functionals' agreement on their size shows little, and it's their changes between members that test them. The runs have a frozen core, and on our test molecules r²SCAN's 2p shifts of Al, Si, P and S were on average 6 to 7% larger than all-electron PySCF's, by up to 0.6 eV, and some metals' were off by as large a share or more. A small shift whose initial- and final-state parts nearly cancel can be off by a larger one. A member with unlike atoms of an element gives the sort that its note names. Unless the quantity names an element, that atom can be of another element from one member to the next, as the one that binds comes first. Outside metals each face has its own zero, its vacuum level, so a change of binding energy between faces includes that of their potentials, and spectra wouldn't show it as it stands. Members can differ in their site and coverage, and their own records have the known errors."], "members": [{"member": "HfCl4", "note": "4f7/2 of Hf in HfCl4, bonded to 4 Cl, and to 3 O of the surface; counted from free HfCl4's Hf bonded to 4 Cl; its sort is unchecked against measurements", "r²SCAN": -1.83, "HSE06": -1.79, "PBEsol": -1.87}, {"member": "HfI4", "note": "4f7/2 of Hf in HfI4, bonded to 4 I, and to 2 O of the surface; counted from free HfI4's Hf bonded to 4 I; its sort is unchecked against measurements", "r²SCAN": -1.27, "HSE06": -1.28, "PBEsol": -1.27}], "agreement": {"margin": 0.1, "all methods": {"on_each_member's_sign": {"agree": 2, "disagree": 0}, "on_each_pair's_order": {"agree": 1, "disagree": 0}}, "HSE06 against r²SCAN": {"on_each_member's_sign": {"agree": 2, "disagree": 0}, "on_each_pair's_order": {"agree": 1, "disagree": 0}, "mean_difference": 0.015, "mean_absolute_difference_as_percent_of_the_mean_size": 1.6, "mean_absolute_difference_in_changes_between_members_as_percent_of_their_mean_size": 8.9}, "PBEsol against r²SCAN": {"on_each_member's_sign": {"agree": 2, "disagree": 0}, "on_each_pair's_order": {"agree": 1, "disagree": 0}, "mean_difference": -0.02, "mean_absolute_difference_as_percent_of_the_mean_size": 1.3, "mean_absolute_difference_in_changes_between_members_as_percent_of_their_mean_size": 7.1}}}, {"quantity": "shift from the substrate's own line, of a surface atom that the species has changed, in eV", "methods_and_checks": ["Plane-wave PAW DFT in VASP 6.6.1, as the difference of total energies with and without a core hole, corrected on a surface for the hole's periodic images. Each functional takes the same structure, which r²SCAN+rVV10 in our DFT code relaxed, mostly from a learned potential's proposal. Each element's binding energies are tied to one measured line, so the functionals' agreement on their size shows little, and it's their changes between members that test them. The runs have a frozen core, and on our test molecules r²SCAN's 2p shifts of Al, Si, P and S were on average 6 to 7% larger than all-electron PySCF's, by up to 0.6 eV, and some metals' were off by as large a share or more. A small shift whose initial- and final-state parts nearly cancel can be off by a larger one. A member with unlike atoms of an element gives the sort that its note names. Unless the quantity names an element, that atom can be of another element from one member to the next, as the one that binds comes first. Outside metals each face has its own zero, its vacuum level, so a change of binding energy between faces includes that of their potentials, and spectra wouldn't show it as it stands. Members can differ in their site and coverage, and their own records have the known errors."], "members": [{"member": "HfCl4", "note": "1s of surface O bonded to 2 Ti, and to Hf of the species; its sort is unchecked against measurements", "r²SCAN": 0.2, "HSE06": 0.21, "PBEsol": 0.19}, {"member": "HfI4", "note": "2p3/2 of surface Ti bonded to 5 O, and to I of the species; its own record has a doubt; its sort is unchecked against measurements. Its energy was slow to settle, probably as electrons drifted into a level that the hole pulls down, so every functional's value may include some or all of that transfer.", "HSE06": -0.51, "PBEsol": -0.35}]}]}